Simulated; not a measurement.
{"formula": "BaSr2CdBr8", "space_group": "P2/m", "property": "orbital make-up of the electronic states", "method": {"name": "r²SCAN+rVV10, with Löwdin's projections of the states", "program": "our DFT code", "known_error": "In our tests on 61 crystals, our DFT code and VASP agreed within 0.05 eV on a centre and 1 point on a share nine times in ten, but another choice of orbitals often changes a share by 10 to 60% of itself, and typically moves a centre by 0.1 eV, or by 0.3 for an early metal's d and 0.7 for a metal's p."}, "notes": ["Our DFT code projects the states on free atoms' orbitals, made orthogonal by Löwdin's method, and our own script averages over energy, so counts and shares are approximate.", "A shell's centre is the mean energy of the middle 80% of its filled states, over all its element's atoms, and its marks are the means around their 10% and 90% points. Its count includes its share of the bonds, so a formally empty shell has one too.", "In our tests against measurement (in arXiv:1505.05245 and arXiv:2007.11150), r²SCAN put the d states of Zn and Cd 1.6 to 3.2 eV too high.", "Energies are from the valence-band top, and states are counted down to −17 eV. A shell may have gaps between its marks, so its centre is a mean and needn't be a level. Weight in a distant band can pull a mark far out, and the centre too.", "The shares of the highest filled and the lowest empty state are means over any states that are degenerate with them. Those within 0.3 eV can differ, since a flatter band nearby can outweigh that state.", "The empty d shells of Ba and Sr are projected on for the shares, and not for the counts.", "The d shells of Ba and Sr are wide enough to take in part of the neighbours' states, so their weight in the filled states can be too high.", "These states are calculated without spin–orbit coupling, which would split Ba 5p and Br 4p.", "The remaining notes are on the crystal's structure and ground state.", "The gap of a halide in r²SCAN+rVV10 is typically 25 to 35% too narrow, by our tests."], "caution": "Some of these results are doubtful; see the notes after them.", "values": {"filled_shells": {"Ba 5p": {"electrons_per_atom": 6.0, "centre_eV": -11.15, "lower_mark_eV": -11.8, "upper_mark_eV": -11.1}, "Cd 4d": {"electrons_per_atom": 10.0, "centre_eV": -6.93, "lower_mark_eV": -7.0, "upper_mark_eV": -6.9}, "Br 4p": {"electrons_per_atom": 5.8, "centre_eV": -1.1, "lower_mark_eV": -2.2, "upper_mark_eV": -0.3}}, "shares_within_0.3_eV_of_the_valence_band_top_percent": {"Br 4p": 97, "Sr 4d": 1, "Ba 5d": 1, "the rest": 1}, "shares_within_0.3_eV_of_the_conduction_band_bottom_percent": {"Br 4p": 14, "Ba 5d": 10, "Sr 4d": 7, "the rest": 69}, "shares_of_the_highest_filled_state_percent": {"Br 4p": 99, "Sr 4d": 1, "the rest": 1}, "shares_of_the_lowest_empty_state_percent": {"Br 4p": 10, "Ba 5d": 10, "Sr 4d": 3, "the rest": 77}}, "structure": {"cell": {"a": 6.811, "b": 9.145, "c": 6.926, "beta": 90.08}, "sites": [["Ba", "1a", 0, 0, 0], ["Sr", "2l", 0.5, 0.2627, 0.5], ["Cd", "1b", 0, 0.5, 0], ["Br", "2m", 0.2558, 0, 0.62], ["Br", "2n", 0.2345, 0.5, 0.6623], ["Br", "4o", 0.2433, 0.2811, 0.141]], "relaxed_in": "r²SCAN+rVV10", "starting_structure": "a calculated one from the Alexandria database"}, "ground_state": {"method": "r²SCAN+rVV10", "program": "our DFT code", "energy_above_hull_meV_per_atom": 89, "magnetic_order": "none"}, "notes_on_the_results": {"notes": ["The highest energy at which Ba 5p holds most of the states is −11.07 eV, and the next band begins 4.00 eV above that.", "The rest of the states lies in shells that aren't named, such as most elements' outer s, or in no orbital, as between the atoms. At the conduction-band bottom it is so large that the named shells are a poor description. Most metals' empty p shells aren't projected on, so their neighbours' counts and shares take in part of that weight."]}, "run_times": {"this_property": ["Our DFT code, r²SCAN+rVV10 single point with density of states, 2 runs (12 atoms, 48 k-points, 384-point k-mesh for the density of states): 43 to 52 s each on 16 vCPUs (Intel Xeon).", "Of these, the runs added for the analysis of the shells (methods run: r²SCAN+rVV10) used 14 vCPU-minutes.", "Of these, the runs added for the analysis of the band edges (methods run: r²SCAN+rVV10) used 11 vCPU-minutes.", "A calculation may also rest on runs that weren't added for it."]}}